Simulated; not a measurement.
{"formula": "Au3Ga2Al", "space_group": "Pmmn", "property": "relaxed structure and formation energy", "method": {"name": "r²SCAN", "program": "our DFT code", "known_error": "On alloys and other crystals with few anions or none in our tests, it missed measured formation enthalpies by 0.05 eV per atom and volumes by 1.5% on average. Its competing phases and elements may have used any of our builds. Put on one zero, their energies agreed within 0.13 meV per atom in nine of ten, but about one magnetic run in fifty ended in another state."}, "notes": ["A learned potential took the relaxation's first steps, and DFT finished it. No distortion of lower symmetry was looked for, except any that an order of spins or orbitals brings, so the crystal may be unstable against one.", "The values with spin–orbit coupling rest on a further run, with no atom moved. All the others leave it out. In our tests on six compounds, our DFT code and VASP differed by 0.01 eV per atom on average in the coupling's effect on the formation energy.", "The hull is built from a list of measured and predicted phases of these elements, in the same method. Most of those were relaxed by a learned potential and then loosely by DFT, which in a few left the potential's cell as it was.", "In our tests the cohesive energies of 22 transition metals missed by 0.4 eV per atom on average, and a compound carries its elements' errors in proportion.", "The states at the Fermi level are averaged over about 0.1 eV.", "A label such as Au1 counts that element's sites, in the structure's order.", "The formation energy is relative to fcc Au, α-Ga and fcc Al.", "Our list of phases has no other structure of this formula, so none was compared."], "structure": {"origin_choice": 2, "cell": {"a": 3.633, "b": 11.004, "c": 5.215}, "sites": [["Au", "2a", 0.25, 0.25, 0.1695], ["Au", "4e", 0.25, 0.5901, 0.175], ["Ga", "4e", 0.25, 0.5829, 0.6689], ["Al", "2a", 0.25, 0.25, 0.6579]], "relaxed_in": "r²SCAN", "before_relaxation": {"source": "a calculated one from the Alexandria database", "space_group": "Pmmn", "origin_choice": 2, "cell": {"a": 3.729, "b": 10.944, "c": 5.287}, "sites": [["Au", "2a", 0.25, 0.25, 0.1716], ["Au", "4e", 0.25, 0.591, 0.1741], ["Ga", "4e", 0.25, 0.5822, 0.667], ["Al", "2a", 0.25, 0.25, 0.6587]]}}, "values": {"formation_energy_eV_per_atom": -0.243, "energy_above_hull_meV_per_atom": 39, "cohesive_energy_eV_per_atom": 3.5, "band_gap_eV": 0.0, "states_at_fermi_level_per_eV_per_atom": 0.28, "unenhanced_sommerfeld_coefficient_mJ_per_K2_per_mol_of_atoms": 0.67, "density_g_per_cm3": 12.06, "volume_Å3_per_atom": 17.37, "magnetic_order": "none", "formation_energy_with_spin_orbit_eV_per_atom": -0.261, "band_gap_with_spin_orbit_eV": 0.0, "states_at_fermi_level_with_spin_orbit_per_eV_per_atom": 0.28, "dimensions_of_bonding": 3, "is_polar": false, "nearest_neighbours_Å": {"Au–Al": 2.55, "Au–Ga": 2.58}, "neighbours": {"Au1": "2 Al at 2.55 and 2.67 Å, 4 Ga at 2.72 Å and 4 Au at 3.10 Å", "Au2": "4 Ga (1 at 2.58, 1 at 2.64 and 2 at 2.75 Å), 2 Al at 2.67 Å and 4 Au (2 at 3.10 and 2 at 3.25 Å)", "Ga": "6 Au at 2.58 to 2.75 Å, 2 Al at 3.10 Å and 2 Ga at 3.12 Å", "Al": "6 Au (1 at 2.55 and 5 at 2.67 Å) and 4 Ga at 3.10 Å"}, "shortest_distances_of_other_pairs_Å": {"Al–Al": 3.63}, "lowest_mixture_of_other_formulas": [{"formula": "AuGa", "space_group": "Pnma", "share_of_atoms": 0.667, "formation_energy_eV_per_atom": -0.219, "structure_is_from": "the Materials Project"}, {"formula": "Au7Al4", "space_group": "P2_1/m", "share_of_atoms": 0.183, "formation_energy_eV_per_atom": -0.349, "structure_is_from": "our own calculations"}, {"formula": "AuAl2", "space_group": "Fm-3m", "share_of_atoms": 0.15, "formation_energy_eV_per_atom": -0.483, "structure_is_from": "the Materials Project"}], "energy_above_that_mixture_meV_per_atom": 39}, "notes_on_the_results": {"notes": ["No lower state came from starting with parallel spins."]}, "run_times": {"relaxation_and_ground_state": ["The learned potential PET-MAD, first guess at the structure, which DFT may not use (12 atoms): 8 s on 4 vCPUs (AMD EPYC).", "Our DFT code, r²SCAN single point, 5 runs (12 atoms): from 13 s (180 k-points, light settings) to 34 s (420 k-points) on 4 vCPUs (Intel Xeon), summing to 1.8 min.", "Our DFT code, r²SCAN relaxation, 2 runs (12 atoms, 6 steps): 15 s (180 k-points) and 23 s (420 k-points) on 16 vCPUs (Intel Xeon).", "Our DFT code, r²SCAN single point with band energies (12 atoms, 216 k-points, bands at 202 k-points): 19 s on 16 vCPUs (Intel Xeon).", "Our DFT code, r²SCAN single point with density of states (12 atoms, 96 k-points, 768-point k-mesh for the density of states): 26 s on 16 vCPUs (Intel Xeon).", "Our DFT code, r²SCAN+SOC single point with density of states (12 atoms, 96 k-points, 768-point k-mesh for the density of states): 1.7 min on 16 vCPUs (Intel Xeon).", "Together these used 57 vCPU-minutes."]}}